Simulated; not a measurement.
{"property": "hyperfine couplings of a paramagnetic defect, as ESR and ENDOR would see them", "host": "monoclinic HfO₂", "formula": "HfO2", "defect": "Co on a site of Hf", "symbol": "Co_Hf", "charge": -2, "spin_S": "3/2", "method": "Every coupling is calculated by DFT, and not measured, in the plane-wave PAW program VASP 6.6.1 (a patched build), with the tensors as in Szász, Hornos, Marsman and Gali (Phys. Rev. B 88, 075202). Each is under its method's name: the screened hybrid HSE06; DD-PBE0, an unscreened hybrid with a share of 1/ε∞ = 0.22 of exact exchange (with ε∞ from r²SCAN in our DFT code); the meta-GGA r²SCAN; or the GGA PBEsol. With less exact exchange a trapped carrier tends to spread further. The cell has 144 sites, on r²SCAN's lattice from our DFT code, with the Γ point alone, a cutoff of 400 eV and the PAW files Co_pv, Hf_sv and O. The starting structure and the spin came from an earlier search over sites, shapes and spins, in r²SCAN and HSE06 in our DFT code. HSE06 relaxed it at that spin, aiming at forces under 0.05 eV/Å. Each method was then made self-consistent at that one structure and spin, from HSE06's orbitals. The contact term includes VASP's perturbative term for the core's polarisation at Co and O, which VASP finds with a GGA's potential in every method. It leaves out the frozen core's polarisation at Hf. No quadrupole coupling is given for Hf, as the field gradient there depends too much on the PAW file or on spin–orbit coupling. No zero-field splitting is given, since this method can't give one for spins on heavier atoms or on separate anions. The calculation is scalar-relativistic, with no spin–orbit coupling, and so has no g shift and no orbital term. It has no vibrations either. Nuclear spins, moments and abundances are from EasySpin's table, after Stone (IAEA INDC(NDS)-0658 and 0650).", "lab_check": "For transition-metal guests' own nuclei, the method missed its check against 28 measured couplings: HSE06's median error in a coupling's size was 39%, with 8 within 30%. DD-PBE0's was 39%, r²SCAN's 51% and PBEsol's 48%. Even the 16 d³ and d⁵ ions of V to Fe, which have little orbital moment, were all too small in size in HSE06, by 30 to 57%. The 5 d⁷ and d⁸ ions of Co, Ni and Cu, whose orbital term is left out, were all too large, by 15 to 216%. For nuclei other than transition-metal guests' own, the method passed its check against 73 measured couplings of 45 centres: HSE06's median error in a coupling's size was 7%, with 65 within 30%. DD-PBE0's was 7%, r²SCAN's 10% and PBEsol's 19%. HSE06's median error in 16 measured quadrupole couplings' sizes was 8%, and 58 of 71 centres had the point group of their source's model. Signs weren't checked, and many of the measured values were read from abstracts or from others' tables. Another 8 measured centres have no finished calculation.", "known_error": "In tests in HSE06 on a few centres, the largest coupling of the atom with the most spin changed by up to 7% in a cell twice as large (5 centres, in SiC, AlN, Si₃N₄ and HfO₂), by up to 3% with a higher cutoff and finer grids (9 centres), and by under 1% when relaxed further (10). In the first two of those tests, weaker couplings changed by up to 11% and 6%. All of those were at the Γ point. For five more centres in smaller cells of InGaZnO₄, In₂O₃ and ZnO, three of them at a mean-value point, the higher cutoff and finer grids changed none by over 4%. In narrower gaps the spin reaches further, and the errors are larger: for Se⁺ in Si, in PBEsol, 512 sites on a mesh changed the nearest Si's coupling by about 20%, and a weaker one by over a factor of two. Each PAW file was tested on a few small radicals or free ions, against all-electron X2C in PySCF in the same functional, with the coupling's operator by our own code. Each isotope below has VASP's error in a for the worst test with s-like spin, and for the worst with pure p or d spin, whose a comes from polarisation alone, where there was such a test. Those errors are percentages of the all-electron HSE06 value, and a positive one lies on the side away from zero. With p or d spin, much of r²SCAN's and PBEsol's difference from HSE06 in a is this error in the core's treatment, so b and the atoms' spins compare the functionals more fairly. The field gradients weren't tested in that way. Quadrupole couplings of B, Zn, Ga, Ge and In may be somewhat off. Searching 47 defects again, with three times the random moves, found a state that was over 0.1 eV lower at 5 of their 154 stable charges (3%), all in oxides.", "definitions": "Couplings are for H = S·A·I, with the state's whole spin S, and include the sign of the isotope's magnetic moment. The isotropic part a is the contact term. The axial part b is half of the dipolar principal value of largest size, so an axial tensor has a + 2b along its axis and a − b across it. At g = 2, 28.0 MHz splits a line by 1 mT. Vzz is the electric field gradient's principal value of largest size, and η is |Vxx − Vyy|/|Vzz|. In the methods other than HSE06, b and Vzz are from the principal values whose axes lie nearest to HSE06's. An atom's spin is the net spin, in electrons, of all the space that is nearer to it than to any other atom, so a vacancy's is shared among its neighbours. The parts by angular momentum are those within its PAW sphere, which misses much of a diffuse orbital and can take in some of a neighbour's. Places are in Å from the defect's middle. They and the axes are in the Cartesian frame of the primitive cell below. A small v is a vacancy.", "notes": ["Spin lies in the d shell of Co. Except in high-spin d⁵ and octahedral d³, the missing orbital term can change its couplings by up to a factor of three, or even their sign."], "structure_in_HSE06": {"in_words": "One Co lies on a 7-fold site of Hf, with 7 O at 2.06 to 2.45 Å.", "atoms_as_element_x_y_z_spin": ["Co 0.00 0.00 0.00 2.77", "O 1.74 -1.07 0.25 0.04", "O 1.14 1.57 -0.79 0.03", "O 0.73 0.72 1.90 0.04", "O -0.71 -1.46 -1.51 0.02", "O -1.67 1.18 0.98 0.03", "O -1.17 -1.58 1.18 0.02", "O -1.25 1.15 -1.76 0.02"]}, "spin_on_all_atoms_by_element": {"HSE06": {"Co": 2.77, "Hf": 0.01, "O": 0.22}, "DD-PBE0": {"Co": 2.75, "Hf": 0.02, "O": 0.23}, "r²SCAN": {"Co": 2.71, "Hf": 0.02, "O": 0.28}, "PBEsol": {"Co": 2.6, "Hf": 0.03, "O": 0.37}}, "isotopes": {"⁵⁹Co": {"I": "7/2", "γ/2π_MHz/T": 10.077, "Q_barn": 0.42, "natural_abundance_percent": 100.0, "tests_on_radicals": {"with pure d spin": {"all_electron_a_in_HSE06_MHz": -307, "VASP's_error_percent": {"HSE06": 6, "r²SCAN": 34, "PBEsol": 7}}}}, "¹⁷O": {"I": "5/2", "γ/2π_MHz/T": -5.774, "Q_barn": -0.0256, "natural_abundance_percent": 0.038, "tests_on_radicals": {"with s-like spin": {"all_electron_a_in_HSE06_MHz": -275, "VASP's_error_percent": {"HSE06": 3, "r²SCAN": 15, "PBEsol": 6}}, "with pure p spin": {"all_electron_a_in_HSE06_MHz": -58.8, "VASP's_error_percent": {"HSE06": 5, "r²SCAN": 69, "PBEsol": 19}}, "VASP's_error_in_b_in_HSE06_percent": 2}}, "¹⁷⁷Hf": {"I": "7/2", "γ/2π_MHz/T": 1.728, "Q_barn": 3.37, "natural_abundance_percent": 18.6, "tests_on_radicals": {"with pure d spin": "none", "with s-like spin": {"all_electron_a_in_HSE06_MHz": 511, "VASP's_error_percent": {"HSE06": 10, "r²SCAN": 10, "PBEsol": 12}}, "VASP's_error_in_b_in_HSE06_percent": -7}}}, "about_the_shells": "No symmetry was imposed on the runs. The approximate point group has those of the crystal's operations that keep the nearby atoms within 0.07 Å (0.2 Å in a flexible network, if its bonds match), and the main spins and their couplings within 15%, in HSE06 or on a mesh if one was run. Spins and tensors are averaged over it, since the supercell and its k-point often have less symmetry than the defect. Where they split like nuclei by more than that, the group found is too low. A shell is the nuclei of one element that lie about as far from the defect's middle and whose principal values match within about 5% of the largest, by symmetry or by chance. Its values are their mean, and its place, neighbours and axis are those of one of them. Only the defect's own atoms, those with the most spin and the most strongly coupled are given, and none that lies nearly as close to the defect's image in the next cell. The values are for one frozen structure, whose spin can be gathered on fewer atoms than ESR finds. A real centre that hops or tunnels between like distortions shows their average, and one on another of the host's sites may differ.", "approximate_point_group": "C1", "shells": [{"nucleus": "⁵⁹Co", "count": 1, "role": "the defect's own and the one with the most spin in HSE06", "place_Å": "0.00 0.00 0.00", "neighbours": "6 O at 2.06 to 2.29 Å", "spin_on_each_atom": {"HSE06": 2.767, "DD-PBE0": 2.754, "r²SCAN": 2.705, "PBEsol": 2.604}, "spin_in_its_sphere_in_HSE06": {"s": 0.007, "p": 0.011, "d": 2.736}, "isotropic_a_MHz": {"HSE06": -176, "DD-PBE0": -173, "r²SCAN": -155, "PBEsol": -146}, "core's_part_of_a_in_HSE06_MHz": -238, "axial_b_MHz": {"HSE06": 16.0, "DD-PBE0": 16.3, "r²SCAN": 15.1, "PBEsol": 19.6}, "principal_values_in_HSE06_MHz": [-205, -178, -144], "quadrupole_coupling_eQVzz/h_MHz": {"HSE06": 64.4, "DD-PBE0": 65.0, "r²SCAN": 60.7, "PBEsol": 74.2}, "η_in_HSE06": 0.82}, {"nucleus": "¹⁷O", "count": 1, "place_Å": "1.14 1.57 -0.79", "from_the_nearest_atom_with_the_most_spin_Å": 2.09, "neighbours": "2 Hf at 1.98 to 2.05 Å and 1 Co at 2.09 Å", "spin_on_each_atom": {"HSE06": 0.03, "DD-PBE0": 0.032, "r²SCAN": 0.038, "PBEsol": 0.049}, "spin_in_its_sphere_in_HSE06": {"s": 0.004, "p": 0.023}, "isotropic_a_MHz": {"HSE06": -13.1, "DD-PBE0": -13.2, "r²SCAN": -14.4, "PBEsol": -14.8}, "core's_part_of_a_in_HSE06_MHz": 1.14, "axial_b_MHz": {"HSE06": -2.36, "DD-PBE0": -2.43, "r²SCAN": -2.68, "PBEsol": -3.09}, "principal_values_in_HSE06_MHz": [-17.8, -10.8, -10.7], "axis_of_b_in_HSE06": "0.51 0.77 -0.39", "quadrupole_coupling_eQVzz/h_MHz": {"HSE06": -1.28, "DD-PBE0": -1.3, "r²SCAN": -1.33, "PBEsol": -1.65}, "η_in_HSE06": 0.6}, {"nucleus": "¹⁷O", "count": 1, "place_Å": "1.74 -1.07 0.25", "from_the_nearest_atom_with_the_most_spin_Å": 2.06, "neighbours": "2 Hf at 1.97 to 2.06 Å and 1 Co at 2.06 Å", "spin_on_each_atom": {"HSE06": 0.041, "DD-PBE0": 0.043, "r²SCAN": 0.051, "PBEsol": 0.066}, "spin_in_its_sphere_in_HSE06": {"s": 0.004, "p": 0.03}, "isotropic_a_MHz": {"HSE06": -12.9, "DD-PBE0": -13.1, "r²SCAN": -14.9, "PBEsol": -14.7}, "core's_part_of_a_in_HSE06_MHz": 1.58, "axial_b_MHz": {"HSE06": -2.4, "DD-PBE0": -2.47, "r²SCAN": -2.78, "PBEsol": -3.17}, "principal_values_in_HSE06_MHz": [-17.7, -11.2, -9.88], "axis_of_b_in_HSE06": "0.85 -0.50 0.16", "quadrupole_coupling_eQVzz/h_MHz": {"HSE06": 0.58, "DD-PBE0": 0.58, "r²SCAN": 0.59, "PBEsol": 0.74}, "η_in_HSE06": 0.63}, {"nucleus": "¹⁷O", "count": 1, "place_Å": "0.73 0.72 1.90", "from_the_nearest_atom_with_the_most_spin_Å": 2.16, "neighbours": "2 Hf at 1.98 to 2.00 Å and 1 Co at 2.16 Å", "spin_on_each_atom": {"HSE06": 0.039, "DD-PBE0": 0.041, "r²SCAN": 0.049, "PBEsol": 0.065}, "spin_in_its_sphere_in_HSE06": {"s": 0.004, "p": 0.031}, "isotropic_a_MHz": {"HSE06": -10.1, "DD-PBE0": -10.2, "r²SCAN": -11.6, "PBEsol": -11.2}, "core's_part_of_a_in_HSE06_MHz": 1.69, "axial_b_MHz": {"HSE06": -2.65, "DD-PBE0": -2.73, "r²SCAN": -3.09, "PBEsol": -3.61}, "principal_values_in_HSE06_MHz": [-15.4, -7.85, -7.07], "axis_of_b_in_HSE06": "0.32 0.29 0.90", "quadrupole_coupling_eQVzz/h_MHz": {"HSE06": -0.48, "DD-PBE0": -0.45, "r²SCAN": -0.4, "PBEsol": -0.65}, "η_in_HSE06": 0.77}, {"nucleus": "¹⁷O", "count": 1, "place_Å": "-0.71 -1.46 -1.51", "from_the_nearest_atom_with_the_most_spin_Å": 2.22, "neighbours": "3 Hf at 2.10 to 2.19 Å and 1 Co at 2.22 Å", "spin_on_each_atom": {"HSE06": 0.025, "DD-PBE0": 0.026, "r²SCAN": 0.031, "PBEsol": 0.04}, "spin_in_its_sphere_in_HSE06": {"s": 0.003, "p": 0.018}, "isotropic_a_MHz": {"HSE06": -9.62, "DD-PBE0": -9.74, "r²SCAN": -10.9, "PBEsol": -11.0}, "core's_part_of_a_in_HSE06_MHz": 0.92, "axial_b_MHz": {"HSE06": -2.02, "DD-PBE0": -2.07, "r²SCAN": -2.34, "PBEsol": -2.66}, "principal_values_in_HSE06_MHz": [-13.7, -7.63, -7.56], "axis_of_b_in_HSE06": "0.39 0.65 0.65", "quadrupole_coupling_eQVzz/h_MHz": {"HSE06": -0.71, "DD-PBE0": -0.71, "r²SCAN": -0.68, "PBEsol": -0.8}, "η_in_HSE06": 0.06}, {"nucleus": "¹⁷O", "count": 1, "place_Å": "-1.67 1.18 0.98", "from_the_nearest_atom_with_the_most_spin_Å": 2.27, "neighbours": "3 Hf at 2.09 to 2.20 Å and 1 Co at 2.27 Å", "spin_on_each_atom": {"HSE06": 0.028, "DD-PBE0": 0.03, "r²SCAN": 0.036, "PBEsol": 0.047}, "spin_in_its_sphere_in_HSE06": {"s": 0.003, "p": 0.023}, "isotropic_a_MHz": {"HSE06": -8.47, "DD-PBE0": -8.58, "r²SCAN": -9.87, "PBEsol": -9.69}, "core's_part_of_a_in_HSE06_MHz": 1.2, "axial_b_MHz": {"HSE06": -2.3, "DD-PBE0": -2.36, "r²SCAN": -2.66, "PBEsol": -3.1}, "principal_values_in_HSE06_MHz": [-13.1, -6.24, -6.09], "axis_of_b_in_HSE06": "0.73 -0.52 -0.44", "quadrupole_coupling_eQVzz/h_MHz": {"HSE06": 0.34, "DD-PBE0": 0.34, "r²SCAN": 0.4, "PBEsol": 0.5}, "η_in_HSE06": 0.6}, {"nucleus": "¹⁷O", "count": 1, "place_Å": "-1.17 -1.58 1.18", "from_the_nearest_atom_with_the_most_spin_Å": 2.29, "neighbours": "3 Hf at 2.09 to 2.17 Å and 1 Co at 2.29 Å", "spin_on_each_atom": {"HSE06": 0.022, "DD-PBE0": 0.023, "r²SCAN": 0.026, "PBEsol": 0.033}, "spin_in_its_sphere_in_HSE06": {"s": 0.003, "p": 0.016}, "isotropic_a_MHz": {"HSE06": -8.92, "DD-PBE0": -9.05, "r²SCAN": -10.0, "PBEsol": -10.3}, "core's_part_of_a_in_HSE06_MHz": 0.81, "axial_b_MHz": {"HSE06": -1.82, "DD-PBE0": -1.86, "r²SCAN": -1.99, "PBEsol": -2.21}, "principal_values_in_HSE06_MHz": [-12.6, -7.18, -7.02], "axis_of_b_in_HSE06": "0.50 0.69 -0.53", "quadrupole_coupling_eQVzz/h_MHz": {"HSE06": -0.77, "DD-PBE0": -0.81, "r²SCAN": -0.93, "PBEsol": -1.1}, "η_in_HSE06": 0.59}, {"nucleus": "¹⁷⁷Hf", "count": 1, "place_Å": "2.85 -2.53 -0.48", "from_the_nearest_atom_with_the_most_spin_Å": 3.84, "neighbours": "7 O at 1.97 to 2.29 Å", "spin_on_each_atom": {"HSE06": 0.004, "DD-PBE0": 0.004, "r²SCAN": 0.005, "PBEsol": 0.007}, "spin_in_its_sphere_in_HSE06": {"d": 0.004}, "isotropic_a_MHz": {"HSE06": 2.91, "DD-PBE0": 3.08, "r²SCAN": 3.51, "PBEsol": 4.84}, "axial_b_MHz": {"HSE06": 0.17, "DD-PBE0": 0.17, "r²SCAN": 0.2, "PBEsol": 0.28}, "principal_values_in_HSE06_MHz": [3.24, 2.8, 2.69], "axis_of_b_in_HSE06": "-0.57 0.74 0.36"}], "agreement_between_methods": {"about": "Each is against HSE06. The overlap is 1 − Σ|s − s′|/Σ(|s| + |s′|) over all atoms, and is 1 where their spins are the same. The counts and the mean are over the shells above that have a principal value of 5 MHz or more in HSE06, and the mean is of the changes' sizes, in the principal value whose axis lies nearest to that of HSE06's largest. DD-PBE0 has nearly HSE06's share of exact exchange in this host, so their agreement is little test.", "DD-PBE0": {"overlap_of_the_atoms'_spins": 1.0, "shells_with_the_same_sign_of_a": "7 of 7", "same_strongest_shell": true, "mean_change_in_the_largest_principal_value_percent": 2}, "r²SCAN": {"overlap_of_the_atoms'_spins": 0.98, "shells_with_the_same_sign_of_a": "7 of 7", "same_strongest_shell": true, "mean_change_in_the_largest_principal_value_percent": 13}, "PBEsol": {"overlap_of_the_atoms'_spins": 0.95, "shells_with_the_same_sign_of_a": "7 of 7", "same_strongest_shell": true, "mean_change_in_the_largest_principal_value_percent": 18}}, "host_crystal": {"space_group": "P2_1/c", "primitive_cell_Å": ["5.1136 0.0000 -0.0068", "0.0000 5.1816 0.0000", "-0.8647 0.0000 5.2237"], "supercell_matrix": [[-1, 2, -1], [1, 2, 1], [2, -1, -1]], "nearest_image_Å": 12.4}, "run_times": ["a rough start in PBEsol or PBEsol+U, an HSE06 relaxation, and the couplings in HSE06 and then in the three other methods, in VASP (144 atoms): 8,065 s on 16 vCPUs (AMD EPYC)."]}